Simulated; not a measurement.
{"formula": "Nb15MoO40F", "space_group": "C2", "property": "band gap under pressure", "method": {"name": "r²SCAN, from cells of slightly less and more volume with the shape and atoms relaxed, at 0 K", "program": "dft", "known_error": "In our tests of r²SCAN on nine mostly stiff crystals without moments, the gap's dE/d ln V was on average 1.0 eV from the measured one and its dE/dP 7 meV per GPa, though a soft crystal's error per GPa can be many times that."}, "notes": ["The remaining notes are on the crystal's structure and ground state.", "The gap in r²SCAN is typically 20 to 30% too narrow, by our tests."], "caution": "Some of these results are doubtful; see the notes after them.", "structure": {"cell": {"a": 22.294, "b": 3.861, "c": 20.269, "beta": 114.35}, "sites": [["Nb", "2a", 0, 0, 0], ["Nb", "4c", 0.0051, 0.004, 0.2713], ["Nb", "4c", 0.0984, 0.5077, 0.6873], ["Nb", "4c", 0.13, 1.0041, 0.9217], ["Nb", "4c", 0.1355, 0.9523, 0.1935], ["Nb", "4c", 0.1403, 0.9916, 0.4652], ["Nb", "4c", 0.2288, 0.4969, 0.6109], ["Nb", "4c", 0.2349, 0.5021, 0.8834], ["Mo", "2b", 0, 0.2497, 0.5], ["O", "4c", 0.0117, 0.5027, 0.7174], ["O", "4c", 0.0187, 0.501, 0.5783], ["O", "4c", 0.0663, 1.0018, 0.8246], ["O", "4c", 0.0661, 0.9899, 0.0968], ["O", "4c", 0.0697, -0.0025, 0.2388], ["O", "4c", 0.0683, 1.005, 0.9628], ["O", "4c", 0.0708, 1.0021, 0.5128], ["O", "4c", 0.0711, 0.9989, 0.3762], ["O", "4c", 0.0733, 1.0035, 0.6859], ["O", "4c", 0.1376, 0.4866, 0.199], ["O", "4c", 0.1492, 0.5025, 0.9173], ["O", "4c", 0.1513, 0.4982, 0.4935], ["O", "4c", 0.1549, 0.502, 0.6414], ["O", "4c", 0.1578, 0.5026, 0.7801], ["O", "4c", 0.2043, 1.0021, 0.0218], ["O", "4c", 0.2063, -0.0043, 0.1589], ["O", "4c", 0.2079, 0.993, 0.2985], ["O", "4c", 0.2083, 1.001, 0.4354], ["O", "4c", 0.2112, 0.9984, 0.584], ["O", "4c", 0.2108, 1.0022, 0.8857], ["F", "2a", 0, 0.4992, 0]], "relaxed_in": "r²SCAN", "starting_structure": "a calculated one from the Materials Project"}, "values": {"gap_slope_with_pressure_meV_per_GPa": null, "gap_slope_with_log_volume_eV": null, "least_direct_gap_slope_with_log_volume_eV": null, "hydrostatic_bulk_modulus_GPa": 166}, "ground_state": {"method": "r²SCAN", "program": "dft", "energy_above_hull_meV_per_atom": 16, "band_gap_eV": 2.35, "magnetic_order": "none"}, "notes_on_the_results": {"notes": ["With 2% less and more volume (steps of 0.02 in ln V), and the shape and atoms relaxed, the pressure changes by +3.51 and −3.15 GPa, which is a bulk modulus of 166 GPa. Each 1% of volume changes a by 0.33%, b by 0.29% and c by 0.34%, and the angles too.", "The r²SCAN gap changes by +7 meV when squeezed and by −37 meV when stretched. Those make no single slope. The squeezed side alone gives a dE/d ln V of −0.36 eV and the stretched side −1.84, and neither counts as a result.", "The least direct gap changes by +58 meV when squeezed and by −43 meV when stretched. Those make no single slope. The squeezed side alone gives a dE/d ln V of −2.88 eV and the stretched side −2.15, and neither counts as a result."]}, "run_times": {"this_property": ["r²SCAN relaxation in a fixed cell, 9 runs (57 atoms, 60 k-points): from 1.9 min (5 steps) to 5.3 min (12 steps) on 16 vCPUs (AMD EPYC), summing to 32 min.", "r²SCAN single point with band energies, 3 runs (57 atoms, 12 k-points): from 33 s (bands at 28 k-points) to 34 s (bands at 29 k-points) on 16 vCPUs (AMD EPYC), summing to 1.7 min.", "Together these used 9.0 vCPU-hours."]}}